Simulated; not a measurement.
{"material": "amorphous Al₇₆Si₁₄Sr₁₀ oxide", "family": "amorphous high-κ oxides", "design": {"base": "Al", "second": "Si", "second_percent": 14, "third": "Sr", "third_percent": 10, "fourth": null, "fourth_percent": 0, "nitrogen": 0}, "nominal_atomic_percent": {"Al": 30.16, "O": 60.32, "Si": 5.56, "Sr": 3.97}, "method": "One cell of this glass, which learned potentials quenched from the melt and DFT then relaxed. One cell's values scatter about the glass's. Springs kept the hot anions from pairing. So fast a quench leaves more disorder than a real glass has, and the composition may really crystallise or unmix. VASP then calculated the cells in r²SCAN+rVV10 at one k-point, without spin. A cell counts as relaxed if no force is over 0.15 eV/Å. A learned potential proposes how the ions follow a strain or a field, and directions in which it slides are pinned. That can leave one cell's modulus a fifth too high. The moduli are Voigt's averages, an upper bound. Neighbours are counted within 1.32 times the cation's usual distance to its three nearest anions, and their means are over the cations. The mean bond length averages each kind of bond's median. The formation energy is from the elements' crystals and molecules, whose runs had their own cutoff and k-meshes, with no correction. The electrons' responses are plain r²SCAN's. The spectrum is of independent electrons on a finer mesh, with the empty bands raised by HSE06's shift. Tauc's line is fitted where α is 30,000 to 200,000 per cm, and no gap is given where it ends well below the cells' lowest transitions. The index is at 633 nm, from ε∞ in a finite field, with that spectrum's dispersion.", "check_against_measurements": {"summary": "Against measurements on dense films and bulk glasses of oxides and oxynitrides, this method's mean error, and its root-mean-square error in a change, were: density 1% low and 5% (45 cases); Young's modulus 18% low and 21% (29 cases); index 1% high and 3% (34 cases); dielectric constant κ 3% low and 37% (76 cases); Tauc gap 13% low and 23% (31 cases, and 1 with no value). Over amorphous materials of all sorts, they were 1% high and 2% for 50 bond lengths, and 1% high and 13% for 53 coordination numbers. No formation energy or thermal conductivity was compared.", "properties": {"density": {"bar": "met", "least_change_taken_as_resolved": "12%"}, "Young's modulus": {"bar": "missed, with an error in a change of 21% (23% among films), against a bar of 11% and 64% for predicting no change", "least_change_taken_as_resolved": "26%"}, "refractive index": {"bar": "missed, with an error in a change of 4.1% among films, against a bar of 3.5% and 19% for predicting no change", "least_change_taken_as_resolved": "7%"}, "dielectric constant κ": {"bar": "missed, with an error in a change of 37% (45% among films), against a bar of 15% and 90% for predicting no change", "least_change_taken_as_resolved": "57%"}, "Tauc gap": {"bar": "missed, with an error in a change of 23%, against a bar of 9% and 39% for predicting no change", "least_change_taken_as_resolved": "26%"}, "mean bond length": {"bar": "missed, with an error in a change of 2.7% among films, against a bar of 2% and 22% for predicting no change", "least_change_taken_as_resolved": "4%"}, "mean coordination number": {"bar": "missed, with an error in a change of 13% (15% among films), against a bar of 10% and 69% for predicting no change", "least_change_taken_as_resolved": "17%"}}}, "atoms_in_the_cell": {"Al": 30, "O": 59, "Si": 5, "Sr": 4}, "density_g_per_cm3": 3.087, "youngs_modulus_gpa": 119.569, "mean_coordination": 4.641, "mean_bond_length_angstrom": 1.922, "formation_energy_ev_per_atom": -3.202, "static_dielectric_constant": 7.377, "refractive_index": 1.631, "tauc_gap_ev": 5.774, "bulk_modulus_gpa": 91.189, "shear_modulus_gpa": 46.653, "electronic_dielectric_constant": 2.62, "hse06_gap_between_levels_at_gamma_ev": 5.527, "failures": [], "structure_from_the_learned_potential": {"cubic_cell_side_angstrom": 10.647, "positions_angstrom": {"Al": [[9.556, 6.216, 3.438], [0.639, 1.816, 10.57], [2.994, 2.799, 3.196], [8.255, 6.643, 9.31], [1.658, 4.119, 0.779], [9.477, 8.899, 8.036], [5.398, 2.313, 7.482], [3.37, 3.713, 5.717], [3.622, 0.438, 1.92], [4.18, 7.895, 9.346], [5.397, 0.048, 9.576], [7.35, 4.016, 6.787], [6.178, 7.105, 0.936], [9.64, 3.149, 2.401], [1.768, 7.559, 3.74], [5.979, 2.974, 4.22], [2.717, 10.245, 4.62], [2.509, 6.506, 6.603], [7.978, 0.918, 3.773], [2.217, 1.41, 7.339], [2.439, 10.178, 10.363], [4.973, 8.996, 6.548], [8.04, 9.345, 0.13], [3.962, 2.421, 10.493], [2.067, 9.316, 7.739], [7.802, 8.366, 3.059], [4.138, 8.518, 2.026], [5.697, 10.336, 4.128], [7.729, 7.146, 6.089], [1.232, 4.818, 3.913]], "O": [[2.301, 0.28, 8.665], [0.399, 9.045, 7.343], [4.935, 1.713, 9.099], [3.999, 0.366, 0.09], [4.688, 7.913, 0.426], [3.83, 2.241, 1.672], [1.619, 6.261, 5.001], [2.198, 2.772, 10.305], [4.275, 9.522, 4.906], [0.953, 0.208, 0.348], [6.041, 10.527, 6.027], [2.193, 4.293, 2.453], [5.03, 9.31, 8.465], [0.445, 6.815, 2.829], [8.782, 3.342, 7.517], [1.523, 5.589, 10.541], [10.131, 4.49, 3.58], [8.308, 1.238, 5.471], [1.919, 3.412, 4.754], [6.119, 7.802, 5.98], [0.337, 4.245, 8.586], [8.524, 9.935, 6.999], [6.832, 4.298, 3.516], [3.633, 2.42, 6.899], [7.339, 7.715, 10.41], [9.395, 9.275, 9.704], [8.737, 8.965, 1.711], [6.894, 10.635, 10.47], [6.235, 2.902, 5.926], [4.851, 6.336, 8.927], [2.805, 0.988, 3.51], [3.271, 8.138, 6.925], [2.702, 9.485, 1.48], [8.644, 7.432, 4.448], [8.341, 6.108, 2.207], [7.441, 9.876, 3.87], [1.408, 9.18, 4.196], [6.275, 1.398, 3.601], [6.187, 7.785, 2.578], [7.228, 5.239, 9.543], [3.714, 5.297, 6.258], [0.606, 2.1, 7.098], [4.78, 3.984, 10.245], [6.052, 5.417, 1.307], [5.956, 3.96, 7.988], [9.99, 2.011, 9.395], [8.485, 7.41, 7.694], [0.232, 3.068, 1.159], [7.507, 5.456, 5.94], [2.52, 8.605, 9.461], [6.929, 1.3, 7.851], [8.191, 3.601, 1.447], [9.963, 6.462, 9.676], [3.387, 7.359, 3.107], [4.317, 3.474, 4.2], [1.475, 6.418, 7.973], [9.351, 1.578, 3.029], [2.221, 0.052, 6.23], [4.92, 10.068, 2.534]], "Si": [[5.608, 4.959, 9.268], [7.327, 4.828, 2.067], [10.237, 2.928, 8.059], [0.671, 5.717, 9.158], [7.474, 0.431, 6.611]], "Sr": [[5.19, 6.174, 4.339], [7.625, 2.451, 9.927], [0.311, 8.307, 0.768], [10.468, 10.637, 5.496]]}}, "structure_relaxed_by_dft": {"cubic_cell_side_angstrom": 10.648, "positions_angstrom": {"Al": [[9.557, 6.227, 3.431], [0.64, 1.823, 10.571], [2.996, 2.794, 3.196], [8.258, 6.64, 9.308], [1.673, 4.122, 0.781], [9.48, 8.903, 8.034], [5.391, 2.313, 7.48], [3.369, 3.71, 5.718], [3.626, 0.437, 1.919], [4.18, 7.89, 9.358], [5.393, 0.049, 9.565], [7.345, 4.012, 6.792], [6.18, 7.11, 0.937], [9.646, 3.157, 2.392], [1.761, 7.556, 3.74], [5.977, 2.978, 4.221], [2.718, 10.24, 4.621], [2.506, 6.51, 6.602], [7.981, 0.919, 3.766], [2.219, 1.405, 7.338], [2.446, 10.178, 10.359], [4.976, 8.998, 6.55], [8.04, 9.344, 0.125], [3.961, 2.411, 10.487], [2.071, 9.318, 7.733], [7.796, 8.374, 3.065], [4.144, 8.516, 2.039], [5.698, 10.341, 4.135], [7.734, 7.143, 6.089], [1.233, 4.8, 3.929]], "O": [[2.315, 0.274, 8.662], [0.4, 9.051, 7.341], [4.917, 1.706, 9.084], [4.006, 0.366, 0.092], [4.69, 7.92, 0.433], [3.83, 2.239, 1.67], [1.61, 6.253, 4.999], [2.2, 2.772, 10.304], [4.278, 9.527, 4.913], [0.962, 0.213, 0.344], [6.036, 10.536, 6.035], [2.19, 4.288, 2.464], [5.026, 9.303, 8.462], [0.43, 6.849, 2.822], [8.782, 3.345, 7.515], [1.535, 5.59, 10.543], [10.134, 4.5, 3.57], [8.31, 1.237, 5.465], [1.917, 3.394, 4.762], [6.13, 7.812, 5.979], [0.352, 4.235, 8.582], [8.527, 9.949, 7.013], [6.828, 4.298, 3.51], [3.632, 2.416, 6.894], [7.338, 7.714, 10.406], [9.396, 9.264, 9.706], [8.723, 8.972, 1.711], [6.89, 10.628, 10.459], [6.23, 2.9, 5.927], [4.836, 6.327, 8.939], [2.812, 0.984, 3.515], [3.268, 8.14, 6.91], [2.709, 9.485, 1.479], [8.636, 7.432, 4.449], [8.335, 6.116, 2.207], [7.443, 9.879, 3.882], [1.408, 9.177, 4.208], [6.276, 1.404, 3.598], [6.181, 7.789, 2.581], [7.23, 5.237, 9.535], [3.707, 5.298, 6.257], [0.602, 2.083, 7.103], [4.801, 3.96, 10.254], [6.048, 5.422, 1.297], [5.947, 3.961, 7.984], [9.987, 2.011, 9.402], [8.489, 7.413, 7.693], [0.239, 3.078, 1.153], [7.499, 5.454, 5.94], [2.527, 8.605, 9.456], [6.93, 1.315, 7.857], [8.198, 3.61, 1.44], [9.962, 6.451, 9.675], [3.385, 7.357, 3.117], [4.315, 3.471, 4.203], [1.474, 6.42, 7.97], [9.352, 1.581, 3.013], [2.225, 0.049, 6.231], [4.921, 10.07, 2.543]], "Si": [[5.607, 4.952, 9.272], [7.325, 4.833, 2.062], [10.235, 2.924, 8.061], [0.676, 5.71, 9.159], [7.474, 0.443, 6.617]], "Sr": [[5.195, 6.177, 4.357], [7.62, 2.458, 9.936], [0.317, 8.328, 0.77], [10.473, 10.641, 5.499]]}}, "run_times": ["melt and quench on the learned potential PET-MAD-S 1.6 (with VASP's single points, to correct its pressure), 6 runs (98 to 101 atoms): 5,222 to 5,938 s each on 4 vCPUs (AMD EPYC).", "r²SCAN+rVV10 relaxation in VASP, 6 runs (98 to 101 atoms): 198 to 329 s each on 16 vCPUs (AMD EPYC, Intel Xeon).", "r²SCAN response to a field in VASP, 4 runs (98 to 101 atoms): 835 to 1,377 s each on 16 vCPUs (AMD EPYC).", "r²SCAN+rVV10 force constants in VASP, 4 runs (98 to 101 atoms): 482 to 678 s each on 16 vCPUs (AMD EPYC).", "r²SCAN+rVV10 elastic constants in VASP, 6 runs (98 to 101 atoms): 632 to 1,698 s each on 16 vCPUs (AMD EPYC, Intel Xeon).", "HSE06 levels in VASP, 4 runs (98 to 101 atoms): 130 to 222 s each on 16 vCPUs (AMD EPYC).", "r²SCAN optical spectrum in VASP, 4 runs (98 to 101 atoms): 396 to 1,027 s each on 16 vCPUs (AMD EPYC)."]}